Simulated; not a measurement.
{"formula": "Fe5Sn7", "space_group": "I4mm", "property": "orbital make-up of the electronic states", "method": {"name": "r²SCAN, with Löwdin's projections of the states", "program": "our DFT code", "known_error": "In our tests on 61 crystals, our DFT code and VASP agreed within 0.05 eV on a centre and 1 point on a share nine times in ten, but another choice of orbitals often changes a share by 10 to 60% of itself, and typically moves a centre by 0.1 eV, or by 0.3 for an early metal's d and 0.7 for a metal's p."}, "notes": ["Our DFT code projects the states on free atoms' orbitals, made orthogonal by Löwdin's method, and our own script averages over energy, so counts and shares are approximate.", "A shell's centre is the mean energy of the middle 80% of its filled states, over all its element's atoms, and its marks are the means around their 10% and 90% points. Its count includes its share of the bonds, so a formally empty shell has one too.", "Energies are from the Fermi level, and states are counted down to −12 eV, or −17 for Sn 5s and Sn 5p. A shell may have gaps between its marks, so its centre is a mean and needn't be a level. Weight in a distant band can pull a mark far out, and the centre too.", "Densities of states are of both spins, and are converged to about 5%, except beside narrow peaks and in dips. Those at the Fermi level are averaged over about 0.1 eV, so beside a steep edge they take in its tail.", "The rest of the states lies in shells that aren't named, such as most elements' outer s, or in no orbital, as between the atoms. Most metals' empty p shells aren't projected on, so their neighbours' counts and shares take in part of that weight.", "These states are calculated without spin–orbit coupling, which would split Sn 5p.", "The remaining notes are on the crystal's structure and ground state.", "r²SCAN puts the magnetic metals Cr, Fe and Co too low in energy beside many of their compounds, so one that has been made can seem unstable, most of all where that element is among its competing phases. r²SCAN puts grey tin, the reference for Sn, about 0.1 eV per atom too far below white tin, the metal (against the real difference in Mehl et al., arXiv:2010.07168). So a metal's formation energy can be about 0.1 eV too high for each Sn atom, as our fit to measured intermetallics also finds, with a wide scatter. That changes its energy above the hull only where elemental Sn is a competing phase.", "r²SCAN can give a metal moments that are too large, or that the real one lacks, and can choose the wrong order."], "structure": {"cell": {"a": 8.435, "c": 6.578}, "sites": [["Fe", "2a", 0, 0, 0], ["Fe", "8d", 0.2089, 0, 0.2824], ["Sn", "2a", 0, 0, 0.6032], ["Sn", "4b", 0, 0.5, 0.061], ["Sn", "8c", 0.2185, 0.2185, 0.9566]], "relaxed_in": "r²SCAN", "starting_structure": "a calculated one from the Alexandria database"}, "values": {"filled_shells": {"Fe 3d": {"electrons_per_atom": 6.8, "centre_eV": -2.77, "lower_mark_eV": -4.6, "upper_mark_eV": -0.9}, "Sn 5s": {"electrons_per_atom": 1.5, "centre_eV": -7.54, "lower_mark_eV": -10.4, "upper_mark_eV": -2.6}, "Sn 5p": {"electrons_per_atom": 2.7, "centre_eV": -3.68, "lower_mark_eV": -8.2, "upper_mark_eV": -0.9}}, "states_at_the_fermi_level_per_eV_per_atom": 0.51, "mean_states_per_eV_per_atom_in_ranges_from_the_fermi_level": {"−1.5 to 0 eV": 0.63, "−0.3 to 0 eV": 0.42, "0 to 0.3 eV": 0.54, "0 to 1.5 eV": 0.71}, "shares_at_the_fermi_level_percent": {"Fe 3d": 52, "Sn 5p": 34, "Sn 5s": 9, "the rest": 5}, "states_at_the_fermi_level_per_eV_per_atom_of_its_element": {"Fe 3d": 0.63, "Sn 5s": 0.081, "Sn 5p": 0.29}}, "ground_state": {"method": "r²SCAN", "program": "our DFT code", "energy_above_hull_meV_per_atom": 156, "magnetic_order": "antiferromagnetic"}, "notes_on_the_results": {"notes": ["Within 1.5 eV of the Fermi level the density of states, per eV and atom and averaged over about 0.1 eV, is highest (0.94) at −1.00 eV. Within 1.5 eV of the Fermi level it is lowest (0.39) at −0.20 eV."]}, "run_times": {"this_property": ["Our DFT code, r²SCAN single point with density of states (24 atoms, 108 k-points, 864-point k-mesh for the density of states, spin-polarised): 7.4 min on 16 vCPUs (AMD EPYC)."]}}